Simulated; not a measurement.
{"material": "YPd₃ on O-terminated diamond(111)", "family": "contacts to diamond", "design": {"semiconductor": "diamond", "face": "(111)", "contact": "YPd3", "termination": "O"}, "name": "YPd₃ on O-terminated diamond(111)", "semiconductor": "diamond", "semiconductor_face": "(111)", "contact": "YPd3", "contact_structure": "relaxed from COD 1522384", "contact_space_group": "Pm-3m", "spin": "none, so any magnetic order is left out", "terminating_element": "O", "segregated_element": null, "method": "Periodic cells of alternating semiconductor and contact, each with two interfaces and its own orientation of the contact, which takes the strain. The learned potential PET-MAD chose each cell's endings and arrangement. Our DFT code then relaxed all but the semiconductor's middle in r²SCAN (PAW, 480 eV). A barrier joins r²SCAN's Fermi level to the bulk's HSE06 band edges through the electrostatic potential in that middle, with spin–orbit coupling in the valence edge. It and the interface energy are means of the cell's two interfaces. The interface energy is against the bulk semiconductor and the strained contact, whose strain energy is the learned potential's, at the chemical potentials given, which are in the middle of any range that is left free, and against the pure element for any added atoms. That with no reservoir has each cell at the potentials that favour it least, of those that the two crystals allow. A relaxation has settled once its forces are under 0.12 eV/Å and the next step promises under 0.03 eV, or once they are under 0.35 eV/Å and two steps have gained under 0.03 eV.", "check_against_measurements": {"summary": "This method failed its comparison with measurements on such contacts. Against published hole barriers of 38 contacts on bare or terminated diamond, it was 0.62 eV off (root mean square), and 0.31 eV too high on average. The difference between two contacts or terminations was 0.66 eV off, which ties with the 0.67 eV of predicting none. Compounds and interface energies are unchecked. That comparison came before terminated faces were made to keep their order, and a rerun of most of those cases was no better. The calculated gap is 5.30 eV, against a measured 5.47 (as quoted by Baumann and Nemanich, Journal of Applied Physics 83, 2072, 1998). So these values are this method's, and aren't known to be a real contact's.", "properties": {}}, "notes": ["with one cell, the barrier is that of the arrangement found, and another search could give a different one", "the interface energy includes the added atoms' binding, against their own gas or crystal, so it can be negative", "every interface is clean and at 0 K; the search lets the outer 3 to 4 Å of each crystal mix, which for a reactive metal can take up most or all of the contact, as that may be only 11 Å thick", "the search is short and can miss the lowest arrangement, and the barriers have no image lowering or band bending", "the k-mesh is shifted to leave out the zone's centre, so states at a band's very edge aren't sampled; a negative barrier means that the Fermi level lies in the band, and its size is rough", "VASP supplied the band edges' small steps from the k-mesh to the true extrema, and the spin–orbit shift", "each face has one terminating atom for each of its outer atoms, and the search favoured arrangements that keep that layer on it under the contact"], "electron_barrier_eV": 4.15, "hole_barrier_eV": 1.15, "hse06_band_gap_eV": 5.3, "interface_energy_J_per_m2": -3.35, "interface_energy_with_no_reservoir_J_per_m2": -2.83, "values_are": "means over the cells", "cells_without_a_result": 0, "barrier_standard_error_eV": 0.52, "barrier_standard_error_is": "from the 0.52 eV by which such a contact's cells usually scatter", "chemical_potentials_against_the_elements_eV": {"C": 0.0, "Y": -1.81, "Pd": -0.6}, "cells": [{"contact_face": "(100)", "contact_strains_percent": [6.5, 2.5], "area_angstrom2": 54.9, "formula": "C220O20Pd30Y12", "electron_barrier_eV": 4.15, "hole_barrier_eV": 1.15, "interface_energy_J_per_m2": -3.35, "k_mesh": [6, 2, 1], "largest_force_eV_per_angstrom": 0.349, "relaxation_settled": true, "thickest_mixed_layer_angstrom": 0.0, "contact_atoms": 42, "contact_atoms_over_3.6_angstrom_from_the_semiconductors": 30, "structure_from_the_learned_potential": {"lattice_angstrom": [[0.0, 4.361, 0.0], [-12.589, 0.0, 0.0], [0.667, -0.707, 38.633]], "species": ["Pd", "Pd", "Pd", "Pd", "Pd", "Pd", "Pd", "Pd", "Pd", "Y", "Y", "Y", "O", "O", "O", "O", "O", "O", "O", "O", "O", "O", "C", "C", "C", "C", "C", "C", "C", "C", "C", "C", "C", "C", "C", "C", "C", "C", "C", "C", "C", "C", "C", "C", "C", "C", "C", "C", "C", "C", "C", "C", "C", "C", "C", "C", "C", "C", "C", "C", "C", "C", "C", "C", "C", "C", "C", "C", "C", "C", "C", "C", "C", "C", "C", "C", "C", "C", "C", "C", "C", "C", "C", "C", "C", "C", "C", "C", "C", "C", "C", "C", "C", "C", "C", "C", "C", "C", "C", "C", "C", "C", "C", "C", "C", "C", "C", "C", "C", "C", "C", "C", "C", "C", "C", "C", "C", "C", "C", "C", "C", "C", "C", "C", "C", "C", "C", "C", "C", "C", "C", "C", "C", "C", "C", "C", "C", "C", "C", "C", "C", "C", "C", "C", "C", "C", "C", "C", "C", "C", "C", "C", "C", "C", "C", "C", "C", "C", "C", "C", "C", "C", "C", "C", "C", "C", "C", "C", "C", "C", "C", "C", "C", "C", "C", "C", "C", "C", "C", "C", "C", "C", "C", "C", "C", "C", "C", "C", "C", "C", "C", "C", "C", "C", "C", "C", "C", "C", "C", "C", "C", "C", "C", "C", "C", "C", "C", "C", "C", "C", "C", "C", "C", "C", "C", "C", "C", "C", "C", "C", "C", "C", "C", "C", "C", "C", "C", "C", "C", "C", "C", "C", "C", "C", "C", "C", "C", "C", "C", "C", "C", "C", "O", "O", "O", "O", "O", "O", "O", "O", "O", "O", "Y", "Y", "Y", "Pd", "Pd", "Pd", "Pd", "Pd", "Pd", "Pd", "Pd", "Pd", "Y", "Pd", "Y", "Pd", "Y", "Pd", "Pd", "Pd", "Pd", "Pd", "Pd", "Pd", "Y", "Pd", "Y", "Pd", "Y", "Pd"], "cartesian_positions_angstrom": [[-5.086, 1.062, -15.516], [-2.982, 3.26, -15.499], [-0.859, 1.101, -15.476], [-7.186, 3.262, -15.472], [-9.299, 1.095, -15.456], [-11.378, 3.257, -15.436], [-3.007, 1.09, -13.658], [-7.153, 1.102, -13.625], [-11.386, 1.016, -13.542], [-5.059, 3.158, -13.397], [-0.952, 3.343, -13.367], [-9.244, 3.313, -13.35], [-11.298, 2.373, -11.981], [-7.618, 4.219, -11.971], [-2.451, 4.253, -11.969], [-3.776, 2.236, -11.954], [-6.291, 2.221, -11.947], [-12.568, 0.053, -11.89], [-5.035, 0.115, -11.882], [-10.081, 0.086, -11.868], [-8.79, 2.064, -11.845], [-1.256, 2.071, -11.85], [-11.318, 2.215, -10.585], [-7.563, 4.346, -10.586], [-2.501, 4.352, -10.586], [-3.759, 2.183, -10.58], [-6.297, 2.178, -10.577], [-5.029, 0.021, -10.546], [-12.569, 0.025, -10.533], [-10.075, 0.025, -10.516], [-8.807, 2.163, -10.514], [-1.247, 2.169, -10.52], [-6.302, 0.73, -10.037], [-3.759, 0.731, -10.036], [-5.03, 2.907, -10.037], [-2.507, 2.906, -10.017], [-11.324, 0.755, -10.011], [-7.548, 2.9, -10.011], [-10.066, 2.913, -10.003], [-12.577, 2.921, -10.01], [-1.252, 0.729, -9.994], [-8.805, 0.726, -9.984], [-6.298, 0.72, -8.5], [-3.764, 0.731, -8.497], [-2.518, 2.912, -8.488], [-5.03, 2.907, -8.499], [-7.549, 2.904, -8.48], [-10.069, 2.91, -8.475], [-11.332, 0.745, -8.478], [0.009, 2.915, -8.478], [-1.257, 0.721, -8.474], [-8.8, 0.718, -8.469], [-5.034, 1.453, -7.98], [-3.774, 3.638, -7.975], [-6.291, 3.63, -7.972], [-2.514, 1.456, -7.966], [-11.323, 3.643, -7.96], [-8.808, 3.633, -7.954], [-10.066, 1.453, -7.96], [-1.257, 3.635, -7.96], [-7.542, 1.447, -7.96], [0.002, 1.461, -7.958], [-3.779, 3.634, -6.432], [-5.038, 1.455, -6.43], [-6.292, 3.634, -6.43], [-11.333, 3.634, -6.421], [-2.52, 1.456, -6.424], [-8.809, 3.631, -6.418], [-10.067, 1.457, -6.419], [-1.258, 3.632, -6.422], [-7.549, 1.454, -6.422], [-0.003, 1.457, -6.418], [-5.035, -0.0, -5.915], [-2.519, 4.361, -5.915], [-0.001, 0.001, -5.906], [-10.071, 4.362, -5.909], [-7.55, 4.363, -5.909], [-11.329, 2.179, -5.906], [-3.78, 2.182, -5.916], [-6.294, 2.182, -5.911], [-1.262, 2.181, -5.908], [-8.806, 2.18, -5.907], [-5.033, -0.001, -4.372], [-10.069, -0.001, -4.368], [-12.588, -0.001, -4.365], [-7.551, 4.363, -4.37], [-2.521, 0.0, -4.371], [-11.327, 2.179, -4.367], [-6.29, 2.183, -4.367], [-3.773, 2.178, -4.372], [-1.261, 2.176, -4.369], [-8.811, 2.176, -4.368], [-3.779, 0.725, -3.856], [-5.028, 2.909, -3.855], [-1.26, 0.724, -3.855], [-2.517, 2.908, -3.854], [-11.328, 0.726, -3.854], [0.0, 2.903, -3.856], [-8.809, 0.723, -3.852], [-10.068, 2.906, -3.852], [-6.29, 0.725, -3.859], [-7.553, 2.911, -3.854], [-3.777, 0.727, -2.313], [-5.036, 2.907, -2.313], [-1.259, 0.727, -2.313], [-2.518, 2.907, -2.313], [-11.33, 0.727, -2.313], [0.0, 2.907, -2.313], [-8.812, 0.727, -2.313], [-10.071, 2.907, -2.313], [-6.294, 0.727, -2.313], [-7.553, 2.907, -2.313], [-2.518, 1.454, -1.799], [-3.777, 3.634, -1.799], [0.0, 1.454, -1.799], [-1.259, 3.634, -1.799], [-10.071, 1.454, -1.799], [-11.33, 3.634, -1.799], [-7.553, 1.454, -1.799], [-8.812, 3.634, -1.799], [-5.036, 1.454, -1.799], [-6.294, 3.634, -1.799], [-2.518, 1.454, -0.257], [-3.777, 3.634, -0.257], [0.0, 1.454, -0.257], [-1.259, 3.634, -0.257], [-10.071, 1.454, -0.257], [-11.33, 3.634, -0.257], [-7.553, 1.454, -0.257], [-8.812, 3.634, -0.257], [-5.036, 1.454, -0.257], [-6.294, 3.634, -0.257], [-1.259, 2.18, 0.257], [-2.518, 4.361, 0.257], [-11.33, 2.18, 0.257], [0.0, 4.361, 0.257], [-8.812, 2.18, 0.257], [-10.071, 4.361, 0.257], [-6.294, 2.18, 0.257], [-7.553, 4.361, 0.257], [-3.777, 2.18, 0.257], [-5.036, 4.361, 0.257], [-1.259, 2.18, 1.799], [-2.518, 4.361, 1.799], [-11.33, 2.18, 1.799], [0.0, 4.361, 1.799], [-8.812, 2.18, 1.799], [-10.071, 4.361, 1.799], [-6.294, 2.18, 1.799], [-7.553, 4.361, 1.799], [-3.777, 2.18, 1.799], [-5.036, 4.361, 1.799], [0.0, 2.907, 2.313], [-1.259, 0.727, 2.313], [-10.071, 2.907, 2.313], [-11.33, 0.727, 2.313], [-7.553, 2.907, 2.313], [-8.812, 0.727, 2.313], [-5.036, 2.907, 2.313], [-6.294, 0.727, 2.313], [-2.518, 2.907, 2.313], [-3.777, 0.727, 2.313], [-0.004, 2.902, 3.855], [-1.262, 0.725, 3.854], [-10.074, 2.904, 3.859], [-11.335, 0.723, 3.857], [-7.558, 2.903, 3.856], [-8.823, 0.726, 3.853], [-5.043, 2.906, 3.857], [-6.302, 0.723, 3.854], [-2.519, 2.905, 3.852], [-3.783, 0.723, 3.851], [-3.778, 3.631, 4.366], [-6.302, 3.632, 4.368], [-2.522, 1.451, 4.365], [-5.042, 1.449, 4.364], [-7.561, 1.448, 4.366], [-8.816, 3.634, 4.368], [-12.593, 1.451, 4.369], [-1.259, 3.632, 4.367], [-11.335, 3.63, 4.368], [-10.077, 1.451, 4.371], [-3.777, 3.632, 5.902], [-2.522, 1.451, 5.906], [-7.561, 1.448, 5.908], [-6.298, 3.63, 5.909], [-8.814, 3.636, 5.911], [-5.039, 1.454, 5.906], [-1.257, 3.634, 5.911], [-12.593, 1.452, 5.911], [-11.336, 3.628, 5.911], [-10.077, 1.452, 5.911], [-5.037, 4.36, 6.416], [-2.521, 4.358, 6.417], [-3.779, 2.182, 6.414], [-6.301, 2.173, 6.419], [-7.555, 4.358, 6.423], [-10.079, 4.358, 6.424], [-1.262, 2.178, 6.42], [-8.816, 2.182, 6.419], [-11.335, 2.175, 6.428], [-12.588, 0.001, 6.426], [-5.038, 4.36, 7.954], [-3.778, 2.187, 7.949], [-2.514, 4.363, 7.952], [-7.558, -0.008, 7.959], [-6.295, 2.173, 7.958], [-8.818, 2.176, 7.962], [-10.074, 4.357, 7.967], [-1.262, 2.182, 7.964], [-11.333, 2.174, 7.97], [-12.59, 0.001, 7.97], [-3.771, 0.735, 8.458], [-8.816, 0.725, 8.472], [-5.042, 2.908, 8.474], [-2.518, 2.908, 8.469], [-6.303, 0.71, 8.477], [-7.55, 2.9, 8.479], [-10.08, 2.901, 8.485], [-1.267, 0.73, 8.483], [-0.0, 2.909, 8.488], [-11.326, 0.72, 8.492], [-3.775, 0.735, 9.976], [-8.815, 0.728, 9.991], [-2.52, 2.916, 9.992], [-5.038, 2.899, 10.001], [-6.298, 0.703, 10.015], [-10.075, 2.908, 10.018], [-7.545, 2.898, 10.014], [-1.275, 0.734, 10.015], [-0.005, 2.91, 10.027], [-11.326, 0.719, 10.03], [-3.774, 3.652, 10.498], [-5.044, 1.428, 10.507], [-8.809, 3.647, 10.514], [-0.007, 1.433, 10.532], [-7.549, 1.434, 10.541], [-1.274, 3.648, 10.549], [-10.07, 1.452, 10.57], [-2.531, 1.477, 10.578], [-11.33, 3.629, 10.584], [-6.281, 3.603, 10.588], [-3.75, 3.739, 11.836], [-8.807, 3.744, 11.848], [-5.047, 1.342, 11.847], [-0.021, 1.343, 11.869], [-7.559, 1.443, 11.906], [-1.267, 3.651, 11.913], [-10.034, 1.534, 11.95], [-11.36, 3.548, 11.964], [-2.583, 1.637, 11.966], [-6.234, 3.452, 11.985], [-4.43, 2.566, 13.335], [-8.656, 2.457, 13.373], [-0.166, 2.658, 13.381], [-6.526, 0.421, 13.575], [-2.304, 0.337, 13.576], [-10.714, 0.381, 13.658], [-2.325, 2.559, 15.45], [-6.51, 2.563, 15.456], [-4.414, 0.382, 15.455], [-10.708, 2.556, 15.503], [-8.592, 0.356, 15.495], [-0.237, 0.399, 15.501], [-8.596, 2.553, 17.37], [-10.706, 0.377, 17.376], [-4.414, 2.56, 17.353], [-6.498, 0.386, 17.376], [-0.236, 2.565, 17.369], [-2.332, 0.378, 17.377], [-10.707, 2.552, 19.307], [-8.61, 0.378, 19.317], [-6.516, 2.566, 19.32], [-4.417, 0.378, 19.32], [-2.319, 2.556, 19.322], [-0.217, 0.381, 19.315], [-8.624, 2.56, 21.28], [-10.703, 0.374, 21.257], [-4.423, 2.551, 21.256], [-6.532, 0.381, 21.263], [-0.2, 2.562, 21.269], [-2.302, 0.378, 21.257]]}, "structure_relaxed_in_r2scan": {"lattice_angstrom": [[0.0, 4.361, 0.0], [-12.589, 0.0, 0.0], [0.671, -0.719, 38.756]], "species": ["Pd", "Pd", "Pd", "Pd", "Pd", "Pd", "Pd", "Pd", "Pd", "Y", "Y", "Y", "O", "O", "O", "O", "O", "O", "O", "O", "O", "O", "C", "C", "C", "C", "C", "C", "C", "C", "C", "C", "C", "C", "C", "C", "C", "C", "C", "C", "C", "C", "C", "C", "C", "C", "C", "C", "C", "C", "C", "C", "C", "C", "C", "C", "C", "C", "C", "C", "C", "C", "C", "C", "C", "C", "C", "C", "C", "C", "C", "C", "C", "C", "C", "C", "C", "C", "C", "C", "C", "C", "C", "C", "C", "C", "C", "C", "C", "C", "C", "C", "C", "C", "C", "C", "C", "C", "C", "C", "C", "C", "C", "C", "C", "C", "C", "C", "C", "C", "C", "C", "C", "C", "C", "C", "C", "C", "C", "C", "C", "C", "C", "C", "C", "C", "C", "C", "C", "C", "C", "C", "C", "C", "C", "C", "C", "C", "C", "C", "C", "C", "C", "C", "C", "C", "C", "C", "C", "C", "C", "C", "C", "C", "C", "C", "C", "C", "C", "C", "C", "C", "C", "C", "C", "C", "C", "C", "C", "C", "C", "C", "C", "C", "C", "C", "C", "C", "C", "C", "C", "C", "C", "C", "C", "C", "C", "C", "C", "C", "C", "C", "C", "C", "C", "C", "C", "C", "C", "C", "C", "C", "C", "C", "C", "C", "C", "C", "C", "C", "C", "C", "C", "C", "C", "C", "C", "C", "C", "C", "C", "C", "C", "C", "C", "C", "C", "C", "C", "C", "C", "C", "C", "C", "C", "C", "C", "C", "C", "C", "C", "C", "O", "O", "O", "O", "O", "O", "O", "O", "O", "O", "Y", "Y", "Y", "Pd", "Pd", "Pd", "Pd", "Pd", "Pd", "Pd", "Pd", "Pd", "Y", "Pd", "Y", "Pd", "Y", "Pd", "Pd", "Pd", "Pd", "Pd", "Pd", "Pd", "Y", "Pd", "Y", "Pd", "Y", "Pd"], "cartesian_positions_angstrom": [[-5.078, 1.06, -15.576], [-2.984, 3.27, -15.543], [-0.871, 1.124, -15.536], [-7.168, 3.266, -15.534], [-9.278, 1.112, -15.527], [-11.37, 3.277, -15.484], [-3.001, 1.091, -13.709], [-7.146, 1.09, -13.698], [-11.373, 1.073, -13.66], [-5.067, 3.137, -13.42], [-0.956, 3.374, -13.39], [-9.204, 3.349, -13.385], [-11.321, 2.324, -11.962], [-7.616, 4.252, -11.961], [-2.471, 4.266, -11.961], [-3.777, 2.227, -11.948], [-6.306, 2.213, -11.938], [-12.562, 0.042, -11.886], [-5.038, 0.1, -11.89], [-10.107, 0.054, -11.876], [-8.804, 2.076, -11.855], [-1.259, 2.074, -11.862], [-11.332, 2.196, -10.605], [-7.571, 4.35, -10.602], [-2.51, 4.355, -10.602], [-3.769, 2.181, -10.594], [-6.303, 2.18, -10.584], [-5.038, 0.021, -10.564], [-12.578, 0.015, -10.547], [-10.086, 0.014, -10.542], [-8.819, 2.157, -10.53], [-1.257, 2.159, -10.537], [-6.309, 0.724, -10.034], [-3.77, 0.726, -10.033], [-5.034, 2.911, -10.037], [-2.519, 2.904, -10.018], [-11.331, 0.738, -10.007], [-7.557, 2.9, -10.019], [-10.08, 2.909, -10.01], [-12.586, 2.91, -10.012], [-1.262, 0.718, -9.997], [-8.816, 0.716, -9.992], [-6.3, 0.732, -8.494], [-3.771, 0.725, -8.494], [-2.515, 2.91, -8.484], [-5.044, 2.908, -8.499], [-7.548, 2.905, -8.489], [-10.07, 2.909, -8.479], [-11.328, 0.734, -8.477], [-0.0, 2.907, -8.481], [-1.262, 0.728, -8.474], [-8.81, 0.716, -8.471], [-5.034, 1.456, -7.978], [-3.78, 3.63, -7.974], [-6.299, 3.64, -7.969], [-2.522, 1.454, -7.966], [-11.331, 3.633, -7.963], [-8.805, 3.627, -7.955], [-10.069, 1.455, -7.96], [-1.257, 3.64, -7.96], [-7.555, 1.452, -7.964], [0.003, 1.454, -7.959], [-3.779, 3.636, -6.429], [-5.036, 1.457, -6.432], [-6.289, 3.639, -6.427], [-11.328, 3.633, -6.424], [-2.517, 1.459, -6.428], [-8.814, 3.629, -6.418], [-10.069, 1.449, -6.424], [-1.264, 3.636, -6.423], [-7.549, 1.452, -6.426], [0.001, 1.452, -6.422], [-5.033, 0.006, -5.91], [-2.522, 4.366, -5.911], [0.001, -0.003, -5.911], [-10.072, 4.358, -5.903], [-7.553, 4.359, -5.909], [-11.327, 2.178, -5.91], [-3.776, 2.182, -5.915], [-6.294, 2.185, -5.911], [-1.257, 2.183, -5.908], [-8.811, 2.175, -5.909], [-5.037, 0.006, -4.366], [-10.073, -0.005, -4.363], [-12.594, -0.002, -4.371], [-7.554, 4.356, -4.366], [-2.517, -0.002, -4.368], [-11.334, 2.176, -4.37], [-6.292, 2.182, -4.368], [-3.782, 2.183, -4.372], [-1.26, 2.183, -4.368], [-8.815, 2.179, -4.37], [-3.774, 0.73, -3.857], [-5.037, 2.912, -3.856], [-1.259, 0.73, -3.854], [-2.521, 2.904, -3.855], [-11.334, 0.724, -3.853], [0.001, 2.906, -3.853], [-8.813, 0.727, -3.854], [-10.076, 2.9, -3.854], [-6.299, 0.729, -3.854], [-7.555, 2.901, -3.855], [-3.777, 0.727, -2.313], [-5.036, 2.907, -2.313], [-1.259, 0.727, -2.313], [-2.518, 2.907, -2.313], [-11.33, 0.727, -2.313], [0.0, 2.907, -2.313], [-8.812, 0.727, -2.313], [-10.071, 2.907, -2.313], [-6.294, 0.727, -2.313], [-7.553, 2.907, -2.313], [-2.518, 1.454, -1.799], [-3.777, 3.634, -1.799], [0.0, 1.454, -1.799], [-1.259, 3.634, -1.799], [-10.071, 1.454, -1.799], [-11.33, 3.634, -1.799], [-7.553, 1.454, -1.799], [-8.812, 3.634, -1.799], [-5.036, 1.454, -1.799], [-6.294, 3.634, -1.799], [-2.518, 1.454, -0.257], [-3.777, 3.634, -0.257], [0.0, 1.454, -0.257], [-1.259, 3.634, -0.257], [-10.071, 1.454, -0.257], [-11.33, 3.634, -0.257], [-7.553, 1.454, -0.257], [-8.812, 3.634, -0.257], [-5.036, 1.454, -0.257], [-6.294, 3.634, -0.257], [-1.259, 2.18, 0.257], [-2.518, 4.361, 0.257], [-11.33, 2.18, 0.257], [0.0, 4.361, 0.257], [-8.812, 2.18, 0.257], [-10.071, 4.361, 0.257], [-6.294, 2.18, 0.257], [-7.553, 4.361, 0.257], [-3.777, 2.18, 0.257], [-5.036, 4.361, 0.257], [-1.259, 2.18, 1.799], [-2.518, 4.361, 1.799], [-11.33, 2.18, 1.799], [0.0, 4.361, 1.799], [-8.812, 2.18, 1.799], [-10.071, 4.361, 1.799], [-6.294, 2.18, 1.799], [-7.553, 4.361, 1.799], [-3.777, 2.18, 1.799], [-5.036, 4.361, 1.799], [0.0, 2.907, 2.313], [-1.259, 0.727, 2.313], [-10.071, 2.907, 2.313], [-11.33, 0.727, 2.313], [-7.553, 2.907, 2.313], [-8.812, 0.727, 2.313], [-5.036, 2.907, 2.313], [-6.294, 0.727, 2.313], [-2.518, 2.907, 2.313], [-3.777, 0.727, 2.313], [0.004, 2.906, 3.856], [-1.258, 0.726, 3.854], [-10.069, 2.908, 3.855], [-11.329, 0.728, 3.855], [-7.552, 2.91, 3.854], [-8.81, 0.726, 3.854], [-5.033, 2.907, 3.853], [-6.296, 0.728, 3.853], [-2.516, 2.91, 3.853], [-3.775, 0.728, 3.854], [-3.775, 3.635, 4.366], [-6.292, 3.634, 4.366], [-2.515, 1.457, 4.367], [-5.037, 1.454, 4.369], [-7.554, 1.456, 4.369], [-8.811, 3.634, 4.37], [-12.588, 1.452, 4.371], [-1.255, 3.633, 4.369], [-11.327, 3.635, 4.37], [-10.07, 1.454, 4.37], [-3.781, 3.636, 5.905], [-2.52, 1.456, 5.907], [-7.556, 1.452, 5.91], [-6.3, 3.632, 5.907], [-8.817, 3.63, 5.91], [-5.039, 1.452, 5.909], [-1.262, 3.631, 5.91], [-12.59, 1.448, 5.914], [-11.333, 3.631, 5.912], [-10.076, 1.449, 5.915], [-5.042, 4.359, 6.423], [-2.519, 4.362, 6.42], [-3.781, 2.183, 6.419], [-6.298, 2.178, 6.426], [-7.56, 4.358, 6.424], [-10.075, 4.355, 6.428], [-1.257, 2.178, 6.427], [-8.816, 2.178, 6.426], [-11.334, 2.179, 6.431], [-12.591, -0.006, 6.431], [-5.037, 4.364, 7.959], [-3.782, 2.182, 7.954], [-2.522, 4.36, 7.956], [-7.557, -0.007, 7.963], [-6.299, 2.174, 7.965], [-8.817, 2.18, 7.966], [-10.071, 4.356, 7.967], [-1.264, 2.18, 7.966], [-11.336, 2.175, 7.975], [-12.591, -0.0, 7.975], [-3.774, 0.734, 8.472], [-8.815, 0.73, 8.482], [-5.043, 2.91, 8.476], [-2.522, 2.905, 8.478], [-6.302, 0.714, 8.482], [-7.554, 2.901, 8.488], [-10.078, 2.903, 8.491], [-1.271, 0.727, 8.486], [-0.006, 2.907, 8.494], [-11.324, 0.718, 8.497], [-3.774, 0.734, 9.99], [-8.811, 0.733, 10.007], [-2.519, 2.914, 10.004], [-5.033, 2.906, 10.009], [-6.295, 0.712, 10.013], [-10.07, 2.91, 10.026], [-7.547, 2.904, 10.023], [-1.27, 0.732, 10.023], [-0.003, 2.904, 10.031], [-11.324, 0.72, 10.037], [-3.77, 3.656, 10.53], [-5.042, 1.436, 10.532], [-8.806, 3.652, 10.546], [-0.001, 1.434, 10.559], [-7.54, 1.44, 10.566], [-1.272, 3.642, 10.57], [-10.067, 1.454, 10.596], [-2.531, 1.467, 10.602], [-11.328, 3.624, 10.602], [-6.285, 3.615, 10.606], [-3.745, 3.734, 11.856], [-8.806, 3.741, 11.871], [-5.058, 1.366, 11.861], [-0.003, 1.355, 11.886], [-7.532, 1.445, 11.912], [-1.286, 3.639, 11.916], [-10.04, 1.519, 11.953], [-11.349, 3.558, 11.962], [-2.573, 1.587, 11.96], [-6.24, 3.493, 11.969], [-4.392, 2.548, 13.38], [-8.652, 2.423, 13.401], [-0.168, 2.675, 13.415], [-6.514, 0.381, 13.664], [-2.287, 0.368, 13.685], [-10.708, 0.373, 13.707], [-2.306, 2.56, 15.513], [-6.504, 2.549, 15.497], [-4.408, 0.369, 15.519], [-10.699, 2.556, 15.542], [-8.593, 0.34, 15.551], [-0.214, 0.407, 15.561], [-8.591, 2.544, 17.442], [-10.696, 0.374, 17.43], [-4.409, 2.551, 17.427], [-6.498, 0.368, 17.427], [-0.214, 2.567, 17.449], [-2.316, 0.378, 17.431], [-10.695, 2.554, 19.374], [-8.602, 0.372, 19.378], [-6.507, 2.556, 19.378], [-4.407, 0.371, 19.372], [-2.306, 2.554, 19.377], [-0.205, 0.381, 19.38], [-8.612, 2.559, 21.325], [-10.696, 0.38, 21.33], [-4.407, 2.543, 21.297], [-6.515, 0.371, 21.322], [-0.195, 2.567, 21.322], [-2.296, 0.373, 21.319]]}}], "notes_on_the_results": {"notes": ["the search could add or remove atoms at the chemical potentials given, as if from a reservoir, and the interface energy includes what that gained; had the two crystals been their only source, with pure elements left over, the same cells would give −2.83 J/m², or less if those elements reacted in turn"]}, "run_times": ["structure search with the learned potential PET-MAD (282 atoms): 1,497 s on 16 vCPUs (AMD EPYC).", "r²SCAN relaxation in our DFT code (282 atoms): 1,009 s on 16 vCPUs (AMD EPYC).", "r²SCAN single point in our DFT code (282 atoms): 1,127 s on 16 vCPUs (AMD EPYC)."]}